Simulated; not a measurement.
{"film": "amorphous sp²-bonded BN", "guest": "Sr", "charge": "+2", "method": "Plane-wave PAW DFT in our DFT code, at Γ, in fixed periodic cells with one added atom of the guest. Many starts were proposed by a learned potential, and r²SCAN found every structure here, with a cutoff of 330 eV, coarse grids and a held total spin. Energies are single points at those structures, with a free spin and the program's search for lower electronic states, in r²SCAN, r²SCAN+rVV10 and PBEsol at 570 eV, and in HSE06 and DD-PBE0 at 510 eV. (The cutoffs are smooth, and the program's warnings quote their upper ends, 10% higher.) Another method may prefer another site, spin or path than r²SCAN's. DD-PBE0 is PBE0 with 1/ε∞ of exact exchange, here 0.27. A full shell with a wide gap was tested for a magnetic state only in r²SCAN. There is no spin–orbit coupling, and no thermal or zero-point term. A cell's highest filled and lowest empty Kohn–Sham levels are given where they lie at the guest, shifted for its images, which can put them outside the gap.", "cells": "The film is modelled by 5 periodic cells, with no surface, which were chosen from 12 for a low energy and a wide gap. Each was built from chosen groups, with no dangling bond, by Wooten, Winer and Weaire's bond switching on our own rough springs, at a chosen 2.1 g/cm³, so its chemistry is assumed, and a deposited film has more defects. The learned potential PET-MAD-S 1.6 then relaxed each, with or without a brief anneal, and kept whichever of 20 or more local disturbances lowered it, and r²SCAN+rVV10 relaxed it to zero stress. This record uses 3 of them.", "check_against_measurements": "This film and charge haven't been checked. In the method's main check, which it missed, singly charged ions' barriers in SiO₂ and As₂Se₃ were about a quarter too low. Six looser comparisons were from 56% too low to 31% too high, and four disputed or doubtful measurements were missed by factors of 2 to 9.", "known_errors": "Cells' barriers scatter by a median 21% of their mean. A missed chain leaves a barrier too high, and a missed site too low. Searched twice as hard from another seed, 11 barriers under 2.8 eV moved by a mean of 7% (37% at worst). Higher ones are usually too high: 11 moved by a mean of 12% (39% at worst), mostly downwards. The RPA, at r²SCAN's structures, differed from 113 full shells' barriers by a mean of 4%, and VASP's r²SCAN from 14 barriers by 1%. In cells four times as large, 9 barriers at charge +1 moved by a mean of 1.4%, and 3 other saddles weren't found again. Real films have rarer and deeper traps, and other defects, than a few small cells do.", "film_alone": {"atoms_in_a_cell": {"B": 66, "N": 66}, "density_g_per_cm3": 2.14, "r²SCAN_permittivity_at_Γ_as_a_median_of_three_cells": {"static": 5.74, "optical": 3.69}, "gap_at_Γ_eV": {"r²SCAN": 2.53, "r²SCAN+rVV10": 2.5, "PBEsol": 1.99, "HSE06": 3.39, "DD-PBE0": 4.33}, "flaws_summed_over_these_cells": {"B with 4 bonds": 2}}, "definitions": "A cell's barrier is the highest top on the lowest chain of hops found that takes the guest from its lowest site to a site at least 10 Å away, and counts from the lowest site. The search, in r²SCAN, pulled the guest from the low sites in many directions, ran elastic bands between some of them, converged the saddles that mattered, and relaxed to both sides of each. The other methods were run only at the first site and r²SCAN's one or two highest tops, so they can miss their own highest. It's that atom's own barrier, with no field and no other defect. The charge is the whole cell's, and the barrier has no correction for its images. The film's strain energy is that of its atoms as they stand, with the guest taken away, over the untouched film. Its lasting change compares the last site with the first, each emptied and relaxed. Two of the film's atoms count as bonded up to 0.33 Å over their covalent radii's sum, unless both are Si, Ge, B or P and they share two or more N, O or C neighbours. A bond is listed as broken or made only if their distance also changes by over 0.5 Å, and a metal's contacts with metals, Si or Ge aren't listed.", "this_charge's_mean_energy_over_the_stablest_at_mid-gap_eV": {"r²SCAN": 0.0, "HSE06": 0.0}, "methods_spread_percent_of_r²SCAN's": 12, "methods_agree_on_the_cells'_order": false, "by_cell": {"cell 1": {"search": "7 paths that a learned potential proposed, 201 pulls and 13 bands met 57 sites and 30 converged saddles, in 12,426 force calls, of which the last 3,635 gained little or nothing.", "r²SCAN": {"lowest_site": {"film's_bonds_changed": {"broken": {"B–N": 2}, "made": {"B–N": 4}}, "neighbours_Å": "N 2.61, N 2.64, B 2.72, N 2.76, N 3.16", "guest's_Bader_charge_e": 1.63, "cell's_moment_μB": 0, "film's_strain_energy_eV": 0.13, "atoms_within_3.6_Å_of_the_guest_xyz": "N 1.89 0.41 -1.76; N -0.34 1.70 -1.99; B -1.52 1.80 1.36; N 0.94 2.59 0.22; N -0.34 1.92 2.17; N -1.52 2.51 0.14; B -0.29 2.84 -0.73; B 1.02 1.38 -2.52; B 2.98 0.43 -0.81; N -2.51 0.78 1.68; N 1.67 -2.14 -1.62; B 1.99 -0.94 -2.48; B -3.29 0.46 0.49; N -2.10 -2.30 -1.35; B -2.14 -0.30 2.63; B 0.50 2.96 1.63; B 2.76 -2.00 -0.61; N -3.35 -0.94 0.25; B -3.12 -1.30 -1.11; B 2.40 2.62 0.26"}, "highest_top": {"distance_from_the_lowest_site_Å": 9.6, "film's_bonds_changed_since_then": {"broken": {"B–N": 2}, "made": {"B–N": 1}}, "neighbours_Å": "N 2.44, N 2.45, N 2.46, B 2.60, B 2.62, N 2.63, B 2.97", "guest's_Bader_charge_e": 1.58, "cell's_moment_μB": 0, "film's_strain_energy_eV": 1.24, "atoms_within_3.6_Å_of_the_guest_xyz": "N -1.21 -0.73 1.99; N -0.38 1.51 -1.89; N 1.61 -1.69 -0.78; B -1.80 0.59 1.79; B 2.45 -0.46 -0.79; N 2.09 0.84 -1.36; B -1.69 -1.85 1.22; B -0.86 2.52 -0.89; B 1.06 1.43 -2.22; B 0.50 1.47 2.54; N -1.00 1.71 2.22; N -2.61 -1.62 0.09; N 0.18 3.14 -0.13; N -2.98 0.61 1.02; N 1.48 2.21 1.89; B 1.92 -2.68 0.29; B -0.52 -0.53 3.28; B 1.30 3.02 0.81; N 0.69 0.25 3.40; B 1.64 -2.20 -2.14; N -1.04 -3.10 1.44; B -3.54 -0.51 0.32"}, "hops": [{"top_eV": 1.01, "next_site_eV": 0.15, "neighbours_there_Å": "N 2.45, B 2.79, N 2.83, N 2.88, N 2.91", "guest_moves_Å": 6.1, "film's_largest_move_Å": 1.0, "lesser_sites_passed": 2}, {"top_eV": 2.73, "neighbours_at_the_top_Å": "N 2.44, N 2.45, N 2.46, B 2.60, B 2.62, N 2.63, B 2.97", "next_site_eV": 1.57, "neighbours_there_Å": "N 2.59, N 2.65, N 2.87, B 2.90, B 3.37", "guest_moves_Å": 6.7, "film's_largest_move_Å": 1.3, "lesser_sites_passed": 1}], "film's_bonds_changed_at_the_end": {"broken": {"B–N": 2}, "made": {"B–N": 1}}, "lasting_change_in_the_film_eV": 0.47}}, "cell 2": {"search": "6 paths that a learned potential proposed, 246 pulls (3 of them drawing together atoms of the film that had lost a bond) and 7 bands met 39 sites and 33 converged saddles, in 13,298 force calls, of which the last 7,351 gained little or nothing.", "r²SCAN": {"lowest_site": {"film's_bonds_changed": {"broken": {"B–N": 2}, "made": {"B–N": 2}}, "neighbours_Å": "N 2.42, N 2.68, N 2.71, N 2.91, N 3.02, B 3.37", "guest's_Bader_charge_e": 1.63, "cell's_moment_μB": 0, "film's_strain_energy_eV": -1.97}, "highest_top": {"distance_from_the_lowest_site_Å": 8.0, "film's_bonds_changed_since_then": {"made": {"B–N": 1}}, "neighbours_Å": "N 2.47, N 2.53, N 2.57, N 2.62, N 2.72, N 2.88", "guest's_Bader_charge_e": 1.57, "cell's_moment_μB": 0, "film's_strain_energy_eV": -1.66, "atoms_within_3.6_Å_of_the_guest_xyz": "N 1.93 -0.06 1.54; N 1.51 0.16 -2.02; N -2.43 0.71 0.45; N -1.90 0.04 -1.81; B -2.64 -0.22 -0.60; N -1.72 -1.13 1.79; B -2.05 0.26 1.78; B 1.99 -1.12 -1.50; B 1.12 -0.72 2.54; N 0.66 2.13 1.83; B -1.41 1.41 -2.12; B 2.00 1.41 1.72; B -0.17 1.33 2.78; B -2.31 2.08 0.09; B 2.80 -1.08 0.93; N 0.50 -2.01 2.43; B 0.64 0.37 -3.15; N 3.06 -1.02 -0.51; N 1.40 -2.40 -1.90; N -1.95 2.43 -1.27; B -2.63 -1.93 0.99; N -1.61 1.24 2.74; N -0.30 1.50 -3.06; B -0.91 -1.75 2.83; B 2.44 1.32 -2.07; N 0.51 0.24 3.53; N -3.27 -1.45 -0.20"}, "hops": [{"top_eV": 3.05, "neighbours_at_the_top_Å": "N 2.47, N 2.53, N 2.57, N 2.62, N 2.72, N 2.88", "next_site_eV": 2.05, "neighbours_there_Å": "N 2.57, N 2.64, N 2.66, B 2.73, N 2.75, B 2.76, B 2.77, N 2.84, N 2.88, N 3.05", "guest_moves_Å": 9.7, "film's_largest_move_Å": 1.0, "lesser_sites_passed": 3}, {"top_eV": 2.55, "neighbours_at_the_top_Å": "N 2.58, N 2.64, N 2.66, B 2.74, N 2.75, B 2.76, B 2.77, N 2.85, N 2.87, N 3.01", "next_site_eV": 2.24, "neighbours_there_Å": "N 2.59, N 2.64, N 2.67, B 2.74, N 2.75, B 2.76, B 2.77, N 2.87, N 2.87, N 2.96", "guest_moves_Å": 0.0, "film's_largest_move_Å": 1.0}, {"top_eV": 2.64, "top_is": "a site with next to no barrier beside it", "neighbours_at_the_top_Å": "N 2.46, B 2.53, N 2.60, N 2.63, N 2.71, N 2.85, B 3.16", "next_site_eV": 2.64, "neighbours_there_Å": "N 2.46, B 2.53, N 2.60, N 2.63, N 2.71, N 2.85, B 3.16", "guest_moves_Å": 1.3, "film's_largest_move_Å": 0.6}], "film's_bonds_changed_at_the_end": {"made": {"B–N": 1}}, "lasting_change_in_the_film_eV": 0.0}}, "cell 3": {"search": "3 paths that a learned potential proposed, 303 pulls and 14 bands met 56 sites and 23 converged saddles, in 13,723 force calls, of which the last 4,849 gained little or nothing.", "r²SCAN": {"lowest_site": {"film's_bonds_changed": {"broken": {"B–N": 1}, "made": {"B–N": 3}}, "neighbours_Å": "N 2.60, N 2.70, N 2.99, N 3.01, B 3.04, N 3.07, N 3.13, N 3.21", "guest's_Bader_charge_e": 1.68, "cell's_moment_μB": 0, "film's_strain_energy_eV": -0.34, "atoms_within_3.6_Å_of_the_guest_xyz": "N -0.56 -2.41 0.81; N 1.50 -1.92 -1.17; N -1.36 2.34 -1.27; N -2.92 -0.25 0.70; B 1.75 2.41 -0.59; N 2.32 1.40 -1.44; N 1.95 2.28 0.89; B -1.72 -2.02 1.68; N -1.65 -0.83 2.63; B -2.55 0.19 2.07; B -1.06 -3.12 -0.46; B 0.61 -2.93 1.54; N -0.71 -2.78 -1.86; N 1.97 -2.51 1.29; B 2.74 -1.31 -1.64; B 2.12 -2.78 -0.12; B -3.44 0.72 -0.21; B 3.42 0.78 -0.66; B 0.72 -2.84 -2.08"}, "highest_top": {"distance_from_the_lowest_site_Å": 5.6, "film's_bonds_changed_since_then": {"broken": {"B–N": 2}, "made": {"B–N": 2}}, "neighbours_Å": "N 2.53, N 2.56, N 2.60, B 2.61, N 2.66, N 2.68", "guest's_Bader_charge_e": 1.59, "cell's_moment_μB": 0, "film's_strain_energy_eV": 0.4}, "hops": [{"top_eV": 1.84, "neighbours_at_the_top_Å": "N 2.63, N 2.64, B 2.71, N 2.73, B 2.79", "next_site_eV": 1.37, "neighbours_there_Å": "N 2.69, N 2.81, N 2.81, N 2.88, N 2.95, B 2.96, B 2.99", "guest_moves_Å": 5.9, "film's_largest_move_Å": 0.2}, {"top_eV": 2.01, "top_is": "the highest point of a pull or a band, as no saddle converged", "neighbours_at_the_top_Å": "N 2.69, B 2.75, B 2.86, N 2.89, B 2.95, N 3.20, B 3.21", "next_site_eV": 1.56, "neighbours_there_Å": "N 2.64, B 2.73, B 2.83, N 2.85, B 2.96, B 3.30", "guest_moves_Å": 1.1, "film's_largest_move_Å": 1.3, "lesser_sites_passed": 1}, {"top_eV": 2.47, "neighbours_at_the_top_Å": "N 2.63, N 2.64, B 2.75, N 2.83, B 2.87", "next_site_eV": 0.65, "neighbours_there_Å": "N 2.59, N 2.77, N 2.92, N 2.96, N 3.12, N 3.25", "guest_moves_Å": 6.6, "film's_largest_move_Å": 0.4, "lesser_sites_passed": 1}, {"top_eV": 0.84, "neighbours_at_the_top_Å": "N 2.59, N 2.77, N 2.99, N 3.02, N 3.03, B 3.10, N 3.15", "next_site_eV": 0.61, "neighbours_there_Å": "N 2.61, N 2.71, N 2.90, B 3.05, N 3.07, N 3.09, N 3.12, N 3.20", "guest_moves_Å": 0.3, "film's_largest_move_Å": 1.1}, {"top_eV": 1.44, "neighbours_at_the_top_Å": "N 2.62, N 2.78, N 2.89, N 2.91, N 3.17, N 3.23, N 3.25", "next_site_eV": 0.01, "neighbours_there_Å": "N 2.64, N 2.71, N 2.83, N 2.90, N 2.93, N 3.25", "guest_moves_Å": 1.4, "film's_largest_move_Å": 1.9}, {"neighbours_at_the_top_Å": "N 2.53, N 2.56, N 2.60, B 2.61, N 2.66, N 2.68", "next_site_eV": 1.42, "neighbours_there_Å": "N 2.70, N 2.80, N 2.89, N 2.91, B 3.00, N 3.06", "guest_moves_Å": 11.6, "film's_largest_move_Å": 0.5, "lesser_sites_passed": 3}], "film's_bonds_changed_at_the_end": {"broken": {"B–N": 2}, "made": {"B–N": 2}}, "lasting_change_in_the_film_eV": 0.27}}}, "run_times": ["further relaxations at one charge, in r²SCAN at the searches' cutoff, in our DFT code, 3 runs (133 atoms): 559 to 1,515 s each on 8 vCPUs (AMD EPYC, Intel Xeon).", "a stretch of the search for hops, in r²SCAN at the searches' cutoff, in our DFT code, 7 runs (133 atoms): 1,705 to 7,375 s each on 16 vCPUs (AMD EPYC, AMD EPYC 9755, Intel Xeon, Intel Xeon 6975P-C).", "searches for saddles and their ends with a learned potential, and not DFT, 6 runs (133 atoms): 229 to 364 s each on one shared H100.", "saddles from proposed paths, in r²SCAN at the searches' cutoff, in our DFT code, 3 runs (133 atoms): 2,255 to 7,255 s each on 8 vCPUs (AMD EPYC, Intel Xeon).", "single points in r²SCAN, with the search for lower states, in our DFT code, 10 runs (132 to 133 atoms): 60 to 286 s each on 8 vCPUs (AMD EPYC, AMD EPYC 9755, Intel Xeon, Intel Xeon 6975P-C).", "single points in r²SCAN, then r²SCAN+rVV10, then PBEsol, with the search for lower states, in our DFT code, 6 runs (133 atoms): 64 to 242 s each on 8 vCPUs (AMD EPYC 9755, Intel Xeon).", "single points in HSE06, then DD-PBE0, with the search for lower states, in our DFT code, 6 runs (133 atoms): 13 to 24 s each on one H100.", "relaxations of the film with the guest taken out, in r²SCAN at the searches' cutoff, in our DFT code, 3 runs (132 atoms): 285 to 363 s each on 4 vCPUs (AMD EPYC 9755).", "bands that could complete a lower chain, in r²SCAN at the searches' cutoff, in our DFT code (133 atoms): 30 s on one H100.", "a stretch of the search for hops, in r²SCAN at the searches' cutoff, in our DFT code (133 atoms): 403 s on one H100."]}